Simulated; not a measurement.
{"formula": "Sr2PdZrO6", "space_group": "P2_1/c", "property": "effective masses", "method": {"name": "r²SCAN without spin–orbit coupling or phonons, as the bare bands' conductivity masses, averaged over each edge's carriers at 300 K", "program": "The DFT code and BoltzTraP2 26.3.1"}, "notes": ["A carrier's mass is the harmonic mean over directions.", "The distance to the next band is the least at one k-point, among the states within 0.1 eV of the edge.", "Coordinates of k are in the reciprocal axes of the conventional cell.", "The remaining notes are on the crystal's structure and ground state.", "In our tests on compounds of Rh, Ir, Pd, Pt or Au with oxygen or a halogen, the gap in r²SCAN was typically 30 to 50% narrower than HSE06's, which may itself be too wide."], "caution": "Some of these results are doubtful; see the notes after them.", "structure": {"cell": {"a": 5.691, "b": 5.667, "c": 9.826, "beta": 125.28}, "sites": [["Sr", "4e", 0.2454, 0.0191, 0.7489], ["Pd", "2a", 0, 0, 0], ["Zr", "2d", 0.5, 0, 0.5], ["O", "4e", 0.1907, 0.2287, 0.4712], ["O", "4e", 0.2407, 0.7202, 0.4704], ["O", "4e", 0.3012, 0.0067, 0.2453]], "relaxed_in": "r²SCAN", "starting_structure": "a calculated one from the Alexandria database"}, "values": {"electron_mass_mₑ": 0.49, "electron_masses_by_direction_mₑ": {"normal to the ab plane": 0.39, "along a": 0.56, "along b": 0.57}, "electron_density_of_states_mass_mₑ": 2.3, "effective_density_of_conduction_states_at_300_K_per_cm3": 8.7e+19, "conduction_bottom_at": "Γ", "distance_to_the_next_conduction_band_eV": 0.0, "hole_mass_mₑ": 3.8, "hole_masses_by_direction_mₑ": {"along b": 3.6, "at 2° from c": 3.8, "at 2° from the normal to the bc plane": 4.0}, "hole_density_of_states_mass_mₑ": 9.6, "effective_density_of_valence_states_at_300_K_per_cm3": 7.5e+20, "valence_top_at": "zone-boundary point k = (0.5, 0.5, −0.5)", "distance_to_the_next_valence_band_eV": 0.0}, "ground_state": {"method": "r²SCAN", "program": "dft", "energy_above_hull_meV_per_atom": 0, "magnetic_order": "none"}, "notes_on_the_results": {"notes": ["Two bands meet at the valence top.", "The gap of these bands, 1.62 eV, is well under HSE06's with spin–orbit coupling, 2.93, so their edges may be other states than the real ones, or have other shapes."], "on_the_method": {"known_error": "We have no test on bands as narrow as its holes', whose masses depend strongly on the functional, and whose real carriers often hop as small polarons."}}, "run_times": {"this_property": ["r²SCAN single point with band energies, 6 runs (20 atoms, 36 k-points): from 9 s (bands at 63 k-points) to 37 s (bands at 320 k-points) on 16 vCPUs (AMD EPYC), summing to 2.2 min.", "r²SCAN single point with band energies (20 atoms, 36 k-points, bands at 1 k-point): 22 s on 4 vCPUs (AMD EPYC).", "BoltzTraP2, band interpolation and Boltzmann transport (20 atoms, 9 bands, 756 irreducible k-points): 30 s on 4 vCPUs (Intel Xeon).", "Together these used 39 vCPU-minutes."]}}